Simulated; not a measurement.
{"formula": "Ac2NiCoO6", "space_group": "R-3", "property": "refractive index and optical absorption", "method": {"name": "r²SCAN+U by independent particles, moved to HSE06's gap, without excitons, local fields, phonons or spin–orbit coupling", "program": "dft", "known_error": "We have no test on magnets, and in our tests on 54 other crystals with direct gaps over 1.2 eV, it missed the refractive index measured below the gap by 3% on average."}, "notes": ["In a magnet one shift for all transitions is crude, and those within an ion's own shell, which colour many such crystals, are missing.", "HSE06 can hold up moments and open a false gap in a compound that is really a metal, as many with one d electron or a mixed valence are.", "The onsets share the error of HSE06's gap. In our tests on 44 magnetic insulators of 3d metals, HSE06 missed the measured gap, mostly an edge of absorption, by 0.7 eV on average, and was usually too wide.", "Coordinates of k are in the reciprocal axes of the conventional cell.", "The remaining notes are on the crystal's structure and ground state.", "In our tests on oxides, the gap in r²SCAN with a U missed measured ones by 0.5 eV on average, and was about as often too wide as too narrow.", "r²SCAN+U can choose the wrong magnetic order, or give one to a crystal that really has none."], "structure": {"cell": {"a": 5.539, "c": 13.524}, "sites": [["Ni", "3a", 0, 0, 0], ["Co", "3b", 0, 0, 0.5], ["Ac", "6c", 0, 0, 0.25], ["O", "18f", 0.0088, 0.4856, 0.2483]], "relaxed_in": "r²SCAN+U (U = 2.4 eV on Ni and 2.3 eV on Co)", "starting_structure": "a guess, made by putting other elements into another crystal's structure, and relaxing or resizing it with learned potentials"}, "values": {"refractive_index_at_long_wavelengths": 3.03, "electronic_permittivity": 9.18, "refractive_index_at_589_nm": 2.83, "refractive_index_at_589_nm_by_polarisation": {"across c": 2.83, "along c": 2.82}, "birefringence_at_long_wavelengths": 0.006, "birefringence_at_589_nm": 0.018, "abbe_number": null, "onset_of_direct_absorption_at_1_per_μm_eV": 1.78, "onset_above_band_gap_eV": 1.02, "onset_of_direct_absorption_at_10_per_μm_eV": 1.78, "direct_absorption_at_589_nm_per_μm": 47, "efficiency_of_an_ideal_solar_cell_0.5_μm_thick_by_direct_absorption_percent": 8.4}, "ground_state": {"method": "r²SCAN+U", "program": "dft", "energy_above_hull_meV_per_atom": 0, "magnetic_order": "ferromagnetic"}, "notes_on_the_results": {"notes": ["Every transition is moved up by 0.76 eV, which makes the least direct gap 1.78 eV, as in HSE06. The band gap in HSE06 is 0.76 eV, and without phonons nothing is absorbed between the two.", "The transition across r²SCAN+U's least direct gap, at the zone-boundary point k = (0, 0.5, 1), is forbidden or nearly so: its Kane energy 2|p|²/m is under 0.01 eV. The first transition at that point whose mean Kane energy is 1 eV or more lies 0.63 eV higher. But absorption is strong just above that gap, so the transition across the least direct gap doesn't describe the edge.", "Up to 9 eV, the mean ε₂, smoothed by 0.1 eV, has peaks of 22 at 1.9 eV, 4.1 at 4.0 eV, 1.4 at 6.5 eV and 3.4 at 7.4 eV.", "Light of 589 nm lies above the direct gap, so the index there is the real part of a complex one, which we haven't tested and which can change fast with the wavelength. The mean index doesn't rise from 656 nm to 486, where it is 4.07 and 1.64, so it has no Abbe number.", "Sunlight (AM1.5G) offers 57.0 mA/cm² above the band gap of 0.76 eV, of which a film 500 nm thick on a mirror, with no reflection at its front, absorbs 20.2 by direct transitions. With only the radiative loss of a perfect absorber with that gap, a film's efficiency would be 8.4%. With so indirect a gap a real film also absorbs with a phonon's help, as silicon does, and could be far more efficient."]}, "run_times": {"this_property": ["HSE06 single point with band energies, 2 runs (10 atoms, 4×4×4 k-mesh, bands at 1 k-point, spin-polarised): 31 to 43 s each on 16 vCPUs.", "PBEsol+U single point, 7 runs (10 atoms, 3×3×3 k-mesh, spin-polarised): 7 to 60 s each on 4 vCPUs, summing to 3.1 min.", "PBEsol+U search for the lowest filling of the orbitals (10 atoms, 3×3×3 k-mesh, spin-polarised, light settings): 2.1 min on 4 vCPUs (AMD EPYC).", "r²SCAN+U single point with independent-particle optics, 2 runs (10 atoms, 8×8×8 k-mesh, spin-polarised): 34 s (1 k-point for the optics, 48 empty bands) and 6.1 min (62 empty bands, k·p interpolation between the k-points) on 16 vCPUs.", "Together these used 2.5 vCPU-hours."]}}